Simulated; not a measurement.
{"material": "perovskite SrTiO₃ with 2 Y for Sr and 1 Sr vacancy in 4 formula units, in the lowest arrangement found, stress-free", "wanted": "its permittivity, soft modes and gap, as a capacitor's dielectric", "series": ["perovskite SrTiO₃ with n times 2 Y for Sr and 1 Sr vacancy, in the lowest arrangement found, stress-free: the share changes", "perovskite SrTiO₃ with 2 M for Sr and 1 Sr vacancy in 4 formula units, in the lowest arrangement found, stress-free: M changes"], "method": "Plane-wave PAW DFT in VASP 6.6.1 (a patched build, r10), at 0 K and without spin, in a neutral periodic cell, SrY₂Ti₄O₁₂. It has a cutoff of 600 eV, mostly the GW potentials, a correction for Pulay stress, and 16 k-points, moved a quarter of a step off Γ. The learned potential PET-MAD relaxed all 3 distinct arrangements of the added and missing atoms. It then searched for distortions from 40 shaken starts, and PBEsol relaxed its lowest minimum. Each functional relaxed the atoms and the lattice itself, and went on downhill wherever a vibration at Γ was unstable, alone or with a strain, whose stiffness was taken from the learned potential. So only distortions with this cell's period were tried. Force constants are by central differences: along all 54 directions in PBEsol, and along the soft and polar ones (9 in r²SCAN+rVV10 and 10 in the LDA) in the others, with PBEsol's between the rest. Optical permittivities and Born charges are by perturbation theory, which VASP doesn't have for meta-GGAs. So each permittivity that is labelled r²SCAN+rVV10 has that functional's structure and forces, but PBEsol's optical part and Born charges on that structure. For fields of 1 MV/cm, the atoms are relaxed at fixed strain under the field's forces on their zero-field Born charges, with the symmetry that the field leaves. Gaps are on a finer mesh through Γ. A hybrid's is for the r²SCAN+rVV10 structure, as PBEsol's gap there plus the hybrid's change from it on a coarse mesh. The dielectric-dependent hybrid is PBE0 with its share of exact exchange set to 1 over PBEsol's mean optical permittivity there.", "definitions": "Permittivities are relative and at fixed strain, for one domain with classical ions at 0 K, and have no part from moving walls, hopping defects or carriers. a, b and c are the conventional axes of the ideal perovskite structure, as this cell deforms them. Where it shears them, values along a, b and c are along the three perpendicular directions that lie nearest to them. A mean is a third of the trace. A numerical range is for every force constant being 0.1 eV/Å² stiffer or softer, and a permittivity is given as over a value where a direction that carries a dipole is too flat to resolve. The permittivity between two fields is the change in electric displacement over the change in field, each applied to the relaxed cell. An axis's soft mode is the lowest transverse vibration that gives at least a tenth of the ions' permittivity along it, or else the one that gives most. Where several give about a tenth, a slight change in the forces can change which that is. A negative frequency is an imaginary one. A polar distortion is one that allows a polarisation which the ions on their ideal sites wouldn't, and may be only a dopant's off-centring. Shifts are from the nearest ideal sites, less the anions' mean shift. Their polarisation has no part from the electrons, and includes that of the atoms that move around a dopant or vacancy, which isn't ferroelectricity. Space groups hold within 0.012 Å, and coordinations are Hoppe's effective ones. A cell's framework is the bonds of the cations on Ti's sites, up to 1.3 times each one's mean length. The cell counts as its phase while it keeps most of the ideal framework's bonds, gains few others, and keeps roughly its shape, so it may be tilted, distorted, or rebuilt around a dopant.", "known_errors": ["Against measurements, where the first method is judged by marks that were set beforehand. In these checks alone, a cell with any polar distortion counts as having a 1/ε of 0, since none of the measured crystals is ferroelectric.", "1/ε of titanates and KTaO₃ at room temperature, in r²SCAN+rVV10, PBEsol and the LDA: 5 values are off by a mean 46%, 61% and 32%, or with signs −43%, −61% and −12% (mark 20%). That misses. Scored again afterwards, with each polar cell's own permittivity: 5 values are off by a mean 36%, 42% and 32%, or with signs −33%, −41% and −12%.", "1/ε of rutile, titanates and BaZrO₃ under 50 K, in r²SCAN+rVV10, PBEsol and the LDA: 6 values are off by a mean 32%, 49% and 31%, or with signs −27%, −49% and −2.7% (mark 20%). That misses.", "1/ε between undoped oxides or their axes, in r²SCAN+rVV10, PBEsol and the LDA: 20 changes are off by 23%, 24% and 26% of their mean size (mark 50%); the sign is right in 20, 20 and 20 of 20 (mark 80%). That passes. Scored again afterwards, with each polar cell's own permittivity: 20 changes are off by 24%, 26% and 26% of their mean size; the sign is right in 20, 19 and 20 of 20.", "1/ε with doping or alloying, in rutile, perovskites and MgO, where Al in rutile has only a sign, in r²SCAN+rVV10, PBEsol and the LDA: 7 changes are off by 132%, 122% and 136% of their mean size (mark 50%); the sign is right in 8, 5 and 7 of 10 (mark 80%). That misses. Scored again afterwards, with each polar cell's own permittivity: 7 changes are off by 62%, 72% and 63% of their mean size; the sign is right in 8, 6 and 7 of 10.", "Whether a crystal, alloy or strained film is ferroelectric when cold, in r²SCAN+rVV10, PBEsol and the LDA: it's right in 17, 15 and 17 of 19 (mark 80%). That passes.", "SrTiO₃'s permittivity between ±1 MV/cm at room temperature, from a fit that is probably extrapolated, and which of two directions in rutile a field lowers more, in r²SCAN+rVV10, PBEsol and the LDA: 1 value is off by 39%, 54% and 17%, or with signs 39%, 54% and 17% (mark 30%); the sign is right in 1, 1 and 1 of 1 (mark 100%). That misses.", "Undoped oxides' soft modes at room temperature, in r²SCAN+rVV10, PBEsol and the LDA: 11 values are off by a mean 17%, 27% and 15%, or with signs −14%, −27% and −9% (mark 15%). That misses.", "Undoped oxides' lattice constants at room temperature, in r²SCAN+rVV10, PBEsol and the LDA: 12 values are off by a mean 0.2%, 0.3% and 1.2%, or with signs −0.2%, −0.3% and −1.2% (mark 0.5%). That passes.", "Undoped oxides' optical permittivity, which for the first method is PBEsol's on its structure, in r²SCAN+rVV10, PBEsol and the LDA: 7 values are off by a mean 15%, 16% and 15%, or with signs 15%, 16% and 15% (mark 10%). That misses.", "Undoped oxides' gaps, mostly optical ones, in HSE06, the dielectric-dependent hybrid, r²SCAN+rVV10, PBEsol and the LDA: 18 values are off by a mean 8%, 6%, 29%, 42% and 40%, or with signs −2.6%, 3.0%, −29%, −42% and −40% (mark 10%); 11 changes are off by 38%, 20%, 38%, 48% and 43% of their mean size (mark 50%); the sign is right in 10, 11, 10, 9 and 10 of 11 (mark 80%). That passes.", "Undoped SrTiO₃ is slightly ferroelectric here in r²SCAN+rVV10 and PBEsol, but not in the LDA, so a change that undoes this can raise its permittivity. The real crystal isn't polar even when cold, because of its ions' quantum motion, which is left out here.", "A ferroelectric cell's permittivity is that of one frozen domain. So a dopant or strain that makes it more polar can lower it here, and yet raise it at room temperature, by bringing the Curie point nearer. No such permittivity has a check against measurements.", "A finer k-mesh moved a soft mode's force constant by up to 0.1 eV/Å² in rutile, anatase and SrTiO₃, which is about 3% of a permittivity of 100, and 30% of one of 1,000. Equivalent axes can differ by as much. Four cases were repeated whole on finer meshes, which moved their gaps by under 1%.", "In the first 63 repeats in Quantum ESPRESSO, with other potentials, PBEsol's 1/ε differed by a median 3%. Soft crystals differed more: KTaO₃'s permittivity was about 330 here and 2,500 there, and BaO's 109 and 75.", "A doped cell is one arrangement, and not an average over them. So the arrangement, and the cell's shape, can decide the sign of a change, and of a trend with the share.", "The learned potential slightly favours polar forms. Of the first 135 cells that were searched again from another seed, two ended lower, by 1 and 4 meV per formula unit. "], "doubts": ["Some of these results are doubtful; see the notes after them."], "static_permittivity_along_a_b_c": {"r²SCAN+rVV10": [32.7, 51.8, 83.1], "PBEsol": [32.6, 55.3, 86.7], "LDA": [34.7, 49.3, 67.3]}, "mean_static_permittivity": {"r²SCAN+rVV10": 55.9, "PBEsol": 58.2, "LDA": 50.4}, "optical_permittivity_along_a_b_c": {"PBEsol on the r²SCAN+rVV10 structure": [5.85, 5.79, 6.14], "PBEsol": [5.83, 5.76, 6.14], "LDA": [5.97, 5.84, 6.18]}, "along c (the most polarisable axis in PBEsol)": {"static_permittivity's_numerical_range": {"r²SCAN+rVV10": [80.5, 85.9], "PBEsol": [83.9, 89.7], "LDA": [65.7, 69.0]}, "permittivity_between_fields_of_±1_MV_per_cm": {"r²SCAN+rVV10": 79.8, "PBEsol": 82.8, "LDA": 65.8}, "polarisation_gained_in_each_field_uC_per_cm2": {"r²SCAN+rVV10": [6.97, 6.97], "PBEsol": [7.24, 7.24], "LDA": [5.74, 5.74]}, "energy_stored_in_each_field_J_per_cm3": {"r²SCAN+rVV10": [3.39, 3.39], "PBEsol": [3.5, 3.5], "LDA": [2.82, 2.82]}}, "soft_mode_along_a_b_c_per_cm": {"r²SCAN+rVV10": [282, 107, 133], "PBEsol": [280, 102, 129], "LDA": [272, 108, 140]}, "its_share_of_the_ions'_permittivity": {"r²SCAN+rVV10": [0.28, 0.14, 0.42], "PBEsol": [0.28, 0.15, 0.38], "LDA": [0.27, 0.13, 0.28]}, "the_cell's_lowest_and_highest_optical_vibration_per_cm": {"PBEsol": [102, 810]}, "gap_eV": {"r²SCAN+rVV10": 3.0, "PBEsol": 2.58, "LDA": 2.56, "HSE06": 4.19, "dielectric-dependent hybrid": 4.17}, "dielectric-dependent_hybrid's_share_of_exact_exchange": 0.169, "space_group": {"r²SCAN+rVV10": "Pm, with a polar distortion", "PBEsol": "Pm, with a polar distortion", "LDA": "Pm, with a polar distortion"}, "a_b_c_A": {"r²SCAN+rVV10": [3.825, 3.788, 3.85], "PBEsol": [3.823, 3.782, 3.842], "LDA": [3.779, 3.751, 3.815]}, "angles_deg": {"r²SCAN+rVV10": [90.0, 90.0, 91.2], "PBEsol": [90.0, 90.0, 91.4], "LDA": [90.0, 90.0, 91.3]}, "volume_per_formula_unit_A3": {"r²SCAN+rVV10": 55.78, "PBEsol": 55.53, "LDA": 54.06}, "mean_polar_shift_of_Ti_along_a_b_c_A": {"r²SCAN+rVV10": [-0.142, 0.042, 0.0], "PBEsol": [-0.146, 0.043, 0.0], "LDA": [-0.128, 0.039, 0.0]}, "polarisation_of_the_ions'_shifts_by_formal_charges_uC_per_cm2": {"r²SCAN+rVV10": 31.1, "PBEsol": 32.1, "LDA": 30.1}, "mean_angle_at_the_anions_that_join_octahedra_deg": {"r²SCAN+rVV10": 152.9, "PBEsol": 152.6, "LDA": 152.8}, "what_explains_them_in_r²SCAN+rVV10": {"by_element": {"Y": {"mean_bond_A": 2.383, "shortest_bond_A": 2.279, "coordination": 7.9, "largest_shift_A": 0.38, "mean_PBEsol_born_charge_along_a_b_c_e": [3.97, 3.98, 3.65]}, "Sr": {"mean_bond_A": 2.602, "shortest_bond_A": 2.407, "coordination": 8.7, "largest_shift_A": 0.1, "mean_PBEsol_born_charge_along_a_b_c_e": [2.59, 2.31, 2.6]}, "Ti": {"mean_bond_A": 1.939, "shortest_bond_A": 1.809, "coordination": 5.5, "largest_shift_A": 0.17, "mean_PBEsol_born_charge_along_a_b_c_e": [6.04, 6.08, 6.68]}, "O": {"largest_shift_A": 0.56, "mean_PBEsol_born_charge_along_a_b_c_e": [-2.89, -2.88, -3.05]}}, "framework's_bonds": {"ideal": 24, "lost": 0, "new": 0}, "valence_edge": {"over_the_mean_potential_at_the_oxygen_cores_eV": 122.01, "elements'_shares": {"O": 0.94}}, "conduction_edge": {"over_the_mean_potential_at_the_oxygen_cores_eV": 125.01, "elements'_shares": {"Ti": 0.92, "O": 0.05}}}, "changes": {"from": "perovskite SrTiO₃, stress-free", "1000 over the mean static permittivity": {"r²SCAN+rVV10": 16.4, "PBEsol": 14.1, "LDA": 18.3, "methods_agree_on_the_sign": "yes"}, "the permittivity between fields of ±1 MV/cm along the most polarisable axis": {"r²SCAN+rVV10": -159.2, "PBEsol": -184.2, "LDA": -129.2, "methods_agree_on_the_sign": "yes"}, "the gap, in eV": {"r²SCAN+rVV10": 0.62, "PBEsol": 0.46, "LDA": 0.58, "HSE06": 0.7, "dielectric-dependent hybrid": 0.75, "methods_agree_on_the_sign": "yes"}}, "r²SCAN+rVV10_structure": {"cell_A": [[3.784, 3.746, 0.0], [3.866, -3.829, 0.0], [0.0, 0.0, -7.7]], "fractional_positions": {"Y": "0.0065 0.9485 0.5000; 0.4893 0.4427 0.5000", "Sr": "0.9924 0.0260 0.0000", "Ti": "0.9823 0.4923 0.7597; 0.9823 0.4923 0.2403; 0.4994 0.9821 0.7557; 0.4994 0.9821 0.2443", "O": "0.9127 0.5252 0.5000; 0.0551 0.5042 0.0000; 0.2114 0.2153 0.6985; 0.5838 0.0333 0.5000; 0.2114 0.2153 0.3015; 0.4552 0.9817 0.0000; 0.2913 0.7226 0.6878; 0.2913 0.7226 0.3122; 0.7099 0.2970 0.7714; 0.8081 0.8099 0.7597; 0.7099 0.2970 0.2286; 0.8081 0.8099 0.2403"}}, "notes_on_the_results": {"doubts": ["In r²SCAN+rVV10, PBEsol and the LDA the cell is polar, so its permittivity may be a frozen ferroelectric's, and far from that at room temperature."]}, "run_times": ["a search with the learned potential PET-MAD (19 atoms): 122 s on 16 vCPUs (AMD EPYC).", "PBEsol relaxation in VASP, 2 runs (19 atoms): 98 to 156 s each on 16 vCPUs (AMD EPYC, Intel Xeon).", "PBEsol forces on displaced atoms in VASP, 4 runs (19 atoms): 531 to 872 s each on 16 vCPUs (AMD EPYC, Intel Xeon).", "r²SCAN+rVV10 relaxation in VASP (19 atoms): 751 s on 16 vCPUs (AMD EPYC).", "PBEsol permittivity and Born charges by perturbation theory in VASP, 2 runs (19 atoms): 639 to 652 s each on 16 vCPUs (AMD EPYC).", "r²SCAN+rVV10 forces on displaced atoms in VASP, 2 runs (19 atoms): 1,032 to 1,050 s each on 16 vCPUs (AMD EPYC).", "r²SCAN+rVV10 relaxation under constant forces in VASP (19 atoms): 667 s on 16 vCPUs (AMD EPYC).", "r²SCAN+rVV10 levels on a fine mesh in VASP (19 atoms): 431 s on 16 vCPUs (AMD EPYC).", "PBEsol relaxation under constant forces in VASP (19 atoms): 170 s on 16 vCPUs (AMD EPYC).", "PBEsol levels on a fine mesh in VASP, 2 runs (19 atoms): 174 to 192 s each on 16 vCPUs (AMD EPYC).", "LDA relaxation in VASP (19 atoms): 211 s on 16 vCPUs (AMD EPYC).", "LDA forces on displaced atoms in VASP, 2 runs (19 atoms): 128 to 1,341 s each on 16 vCPUs (AMD EPYC).", "LDA permittivity and Born charges by perturbation theory in VASP (19 atoms): 576 s on 16 vCPUs (AMD EPYC).", "LDA relaxation under constant forces in VASP (19 atoms): 178 s on 16 vCPUs (AMD EPYC).", "LDA levels on a fine mesh in VASP (19 atoms): 135 s on 16 vCPUs (AMD EPYC).", "HSE06 single point in VASP (19 atoms): 482 s on 32 vCPUs (AMD EPYC).", "dielectric-dependent hybrid single point in VASP (19 atoms): 407 s on 32 vCPUs (AMD EPYC)."]}